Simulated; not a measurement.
{"material": "amorphous Ta₆₀Hf₄₀ oxide", "family": "amorphous high-κ oxides", "design": {"base": "Ta", "second": "Hf", "second_percent": 40, "third": null, "third_percent": 0, "fourth": null, "fourth_percent": 0, "nitrogen": 0}, "nominal_atomic_percent": {"Hf": 12.12, "O": 69.7, "Ta": 18.18}, "method": "The learned potential PET-MAD-S 1.6 cooled 6 melts of about 99 atoms (starting temperature 4300 to 4500 K) at 95 to 99 K/ps, with its pressure corrected to DFT's, to 45% of their starting temperature, and then to 300 K in a few ps. r²SCAN+rVV10 then relaxed each glass's atoms and volume at 0 K. Springs kept the hot anions from pairing. So fast a quench leaves more disorder than a real glass has, and the composition may really crystallise or unmix. VASP then calculated the cells in r²SCAN+rVV10 at one k-point, without spin. A cell counts as relaxed if no force is over 0.15 eV/Å. A learned potential proposes how the ions follow a strain or a field, and directions in which it slides are pinned. That can leave one cell's modulus a fifth too high. The moduli are Voigt's averages, an upper bound. Neighbours are counted within 1.32 times the cation's usual distance to its three nearest anions, and their means are over the cations. The mean bond length averages each kind of bond's median. The formation energy is from the elements' crystals and molecules, whose runs had their own cutoff and k-meshes, with no correction. The electrons' responses are plain r²SCAN's. The spectrum is of independent electrons on a finer mesh, with the empty bands raised by HSE06's shift. Tauc's line is fitted where α is 30,000 to 200,000 per cm, and no gap is given where it ends well below the cells' lowest transitions. The index is at 633 nm, from ε∞ in a finite field, with that spectrum's dispersion.", "check_against_measurements": {"summary": "Against measurements on dense films and bulk glasses of oxides and oxynitrides, this method's mean error, and its root-mean-square error in a change, were: density 1% low and 5% (45 cases); Young's modulus 18% low and 21% (29 cases); index 1% high and 3% (34 cases); dielectric constant κ 3% low and 37% (76 cases); Tauc gap 13% low and 23% (31 cases, and 1 with no value). Over amorphous materials of all sorts, they were 1% high and 2% for 50 bond lengths, and 1% high and 13% for 53 coordination numbers. No formation energy or thermal conductivity was compared.", "properties": {"density": {"bar": "met", "least_change_taken_as_resolved": "12%"}, "Young's modulus": {"bar": "missed, with an error in a change of 21% (23% among films), against a bar of 11% and 64% for predicting no change", "least_change_taken_as_resolved": "26%"}, "refractive index": {"bar": "missed, with an error in a change of 4.1% among films, against a bar of 3.5% and 19% for predicting no change", "least_change_taken_as_resolved": "7%"}, "dielectric constant κ": {"bar": "missed, with an error in a change of 37% (45% among films), against a bar of 15% and 90% for predicting no change", "least_change_taken_as_resolved": "57%"}, "Tauc gap": {"bar": "missed, with an error in a change of 23%, against a bar of 9% and 39% for predicting no change", "least_change_taken_as_resolved": "26%"}, "mean bond length": {"bar": "missed, with an error in a change of 2.7% among films, against a bar of 2% and 22% for predicting no change", "least_change_taken_as_resolved": "4%"}, "mean coordination number": {"bar": "missed, with an error in a change of 13% (15% among films), against a bar of 10% and 69% for predicting no change", "least_change_taken_as_resolved": "17%"}}}, "density_g_per_cm3": {"mean": 8.36, "standard_error": 0.119, "cells": 6}, "youngs_modulus_gpa": {"mean": 119.928, "standard_error": 4.586, "cells": 5}, "refractive_index": {"mean": 2.117, "standard_error": 0.024, "cells": 4}, "static_dielectric_constant": {"mean": 19.303, "standard_error": 1.972, "cells": 4}, "tauc_gap_ev": {"mean": 4.648, "standard_error": 0.114, "cells": 4}, "mean_coordination": {"mean": 6.022, "standard_error": 0.073, "cells": 6}, "mean_bond_length_angstrom": {"mean": 2.028, "standard_error": 0.005, "cells": 6}, "formation_energy_ev_per_atom": {"mean": -3.284, "standard_error": 0.005, "cells": 6}, "reuss_lower_bound_on_youngs_modulus_gpa": 109.732, "neighbours": {"Hf": {"O": {"number": 6.458, "median_distance_angstrom": 2.104}}, "O": {"Hf": {"number": 1.123, "median_distance_angstrom": 2.104}, "Ta": {"number": 1.495, "median_distance_angstrom": 1.972}}, "Ta": {"O": {"number": 5.731, "median_distance_angstrom": 1.972}}}, "spectrum": {"note": "Near and below the gap it includes the defect states that so fast a quench leaves.", "photon_energy_ev": [3.6, 4.1, 4.6, 5.1, 5.6, 6.1, 6.6, 7.1, 7.6], "epsilon_2": [0.0, 0.0, 0.025, 0.383, 1.406, 3.067, 4.487, 5.097, 5.094]}, "notes_on_the_results": {"remarks": ["Cell 6 gave no elastic constants. They came out unstable, which this method's noise can cause.", "HSE06's highest filled and lowest empty levels at Γ, which may be a defect's, lie 4.53, 4.64, 4.87, 4.70 eV apart in the cells. It puts the six levels on each side of the gap 1.08 eV further apart, on average, than r²SCAN does.", "Tauc's line is fitted to the cells' mean r²SCAN spectrum of independent electrons, raised by that much, where α is 30,000 to 200,000 cm⁻¹. α first reaches 10,000 cm⁻¹ at 4.85 eV and 100,000 cm⁻¹ at 5.45 eV.", "The cells' own indices are 2.128, 2.174, 2.057, 2.105, and those cells' mean density is 8.404 g/cm³."]}, "run_times": ["melt and quench on the learned potential PET-MAD-S 1.6 (with VASP's single points, to correct its pressure), 6 runs (99 atoms): 3,918 to 11,930 s each on 4 vCPUs (AMD EPYC, Intel Xeon).", "r²SCAN+rVV10 relaxation in VASP, 6 runs (99 atoms): 407 to 1,734 s each on 16 vCPUs (AMD EPYC, Intel Xeon).", "r²SCAN response to a field in VASP, 4 runs (99 atoms): 986 to 2,959 s each on 16 vCPUs (AMD EPYC, Intel Xeon).", "r²SCAN+rVV10 force constants in VASP, 4 runs (99 atoms): 573 to 1,323 s each on 16 vCPUs (AMD EPYC, Intel Xeon).", "r²SCAN+rVV10 elastic constants in VASP, 5 runs (99 atoms): 855 to 2,000 s each on 16 vCPUs (AMD EPYC, Intel Xeon).", "HSE06 levels in VASP, 4 runs (99 atoms): 270 to 318 s each on 16 vCPUs (AMD EPYC).", "r²SCAN optical spectrum in VASP, 4 runs (99 atoms): 455 to 3,308 s each on 16 vCPUs (AMD EPYC, Intel Xeon).", "r²SCAN+rVV10 elastic constants in VASP, with no result: 1,733 s on 16 vCPUs (AMD EPYC)."]}